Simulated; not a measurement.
{"formula": "SrSi0.625Ge0.375O3", "space_group": "C2/c", "property": "random alloy", "of": {"alloy": "SrSi1-xGexO3", "x": 0.375}, "method": {"name": "r²SCAN on a special quasirandom cell of 120 atoms, at 0 K and without the entropy of mixing; the gap is HSE06's without spin–orbit coupling, self-consistent on one k-point, plus what a dense mesh adds in the end members, and with degenerate band edges averaged", "program": "The DFT code, and icet 4.0 for the arrangement", "known_error": "In our tests on crystals other than halides to which it gave 4 to 6 eV, HSE06 missed 14 measured band gaps by 0.4 eV on average, nearly always too narrow, and 28 edges of absorption by as much, either way; in 15 alloys, mostly of tetrahedral semiconductors, its bowing was 0.2 eV off on average."}, "notes": ["The distances are means over each shared site's 4 nearest atoms.", "Ge is spread evenly over 2 kinds of site, though real atoms may prefer one.", "Coordinates of k are in the reciprocal axes of the conventional cell."], "values": {"band_gap_eV": 5.8, "band_gap_with_spin_orbit_eV": 5.8, "gap_type": "indirect", "valence_top_at": "near k = (0.09, 0, 0.31)", "conduction_bottom_at": "Γ", "least_direct_gap_eV": 5.93, "bowing_at_this_x_eV": 0.85, "end_members_gaps_in_this_structure_eV": {"SrSiO3": 6.42, "SrGeO3": 5.29}, "mixing_energy_meV_per_atom": 2.7, "interaction_parameter_eV_per_shared_site": 0.058, "formation_energy_eV_per_atom": -2.985, "density_g_per_cm3": 3.91, "volume_Å3_per_atom": 15.3, "volume_above_vegards_law_percent": 0.0, "mean_nearest_neighbour_distances_Å": {"Si–O": 1.63, "Ge–O": 1.75}}, "structure": {"cell": {"a": 12.431, "b": 7.2, "c": 11.029, "beta": 111.52}, "sites": [["Sr", "4c", 0.25, 0.25, 0], ["Sr", "8f", 0.0865, 0.2417, 0.4992], [{"Si": 0.625, "Ge": 0.375}, "4e", 0, 0.836, 0.25], [{"Si": 0.625, "Ge": 0.375}, "8f", 0.126, 0.4559, 0.2463], ["O", "4e", 0, 0.3621, 0.25], ["O", "8f", 0.0485, 0.0638, 0.893], ["O", "8f", 0.11, 0.3072, 0.7484], ["O", "8f", 0.1263, 0.4075, 0.1012], ["O", "8f", 0.2243, 0.405, 0.3883]], "relaxed_in": "r²SCAN", "starting_structure": "one between the relaxed SrSiO3 and SrGeO3, both begun in the structure of SrSiO3, which is a measured one from the Crystallography Open Database"}, "ground_state": {"method": "r²SCAN", "program": "dft", "energy_above_hull_meV_per_atom": 3}, "notes_on_the_results": {"notes": ["The structure is the supercell's average, in SrSiO3's symmetry, and the atoms lie up to 0.16 Å from its sites. A learned potential took the relaxation's first steps, and DFT finished it.", "The formation energy is relative to fcc Sr (ferromagnetic in r²SCAN, unlike the real metal; the moments lower that metal by about 8 meV per Sr atom), diamond Si, diamond Ge and O₂ molecules."]}, "run_times": {"this_property": ["r²SCAN single point, 2 runs (30 atoms): 17 s (24 k-points, spin-polarised) and 32 s (96 k-points) on 4 vCPUs (Intel Xeon).", "r²SCAN relaxation (30 atoms, 24 k-points, 5 steps): 20 s on 4 vCPUs (Intel Xeon 6975P-C).", "r²SCAN single point with band energies, 3 runs (30 atoms, 24 k-points): from 9 s (bands at 11 k-points) to 36 s (bands at 52 k-points) on 4 vCPUs, summing to 58 s.", "The learned potential PET-MAD, first guess at the structure, which DFT may not use (30 atoms): 10 s on 4 vCPUs (Intel Xeon).", "r²SCAN single point, 2 runs (30 atoms): 6 s (24 k-points, spin-polarised) and 13 s (75 k-points) on 16 vCPUs.", "r²SCAN single point, 2 runs (30 atoms, 32 k-points): 23 to 29 s each on 4 vCPUs (Intel Xeon).", "r²SCAN relaxation, 2 runs (4 steps): 12 s (30 atoms, 24 k-points) and 2.1 min (120 atoms, 2×2×2 k-mesh) on 16 vCPUs (Intel Xeon).", "r²SCAN single point with band energies, 4 runs: from 5 s (30 atoms, 24 k-points, bands at 11 k-points) to 55 s (120 atoms, 1 k-point, bands at 2 k-points) on 16 vCPUs, summing to 1.9 min.", "r²SCAN single point with band energies, 2 runs (30 atoms, 4 k-points, bands at 2 k-points): 10 to 13 s each on 4 vCPUs (Intel Xeon).", "The learned potential PET-MAD, relaxations of the shaken end members, with the choice of their supercell (120 atoms): 78 s on 4 vCPUs (Intel Xeon).", "HSE06 single point with band energies, 4 runs (30 atoms, bands at 2 k-points): from 22 s to 48 s (both of those: 4 k-points) on 16 vCPUs, summing to 2.1 min.", "icet and the learned potential PET-MAD, search for a special quasirandom structure, and its relaxation to start DFT from (120 atoms): 87 s on 4 vCPUs (Intel Xeon).", "r²SCAN+SOC single point with band energies, 2 runs (30 atoms, 4 k-points, bands at 2 k-points): 7 to 12 s each on 16 vCPUs.", "HSE06 single point with unfolded bands (120 atoms, 1 k-point, bands at 2 k-points): 58 min on 16 vCPUs (Intel Xeon).", "Together these used 18 vCPU-hours.", "Its runs, timed or not, include those on its pure end members."]}}